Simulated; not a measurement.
{"formula": "KLiNp2Cl8", "space_group": "P-1", "property": "magnetic ground state among collinear orders", "method": {"name": "r²SCAN+rVV10", "program": "dft", "known_error": "On compounds of Ce, Yb and the actinides in our tests, it told rightly whether a magnet has a net moment or is an antiferromagnet in 29 of 41, and gave moments to 30 of 43 that have no magnetic order."}, "notes": ["The moments are spins alone, and a site's is that within a sphere whose radius is about 0.4 of its atom's shortest bond.", "The values with spin–orbit coupling rest on a further run, with no atom moved and the spins started along c. All the others leave it out. A small change in an actinide's spin doesn't show that the coupling matters little.", "A partly filled 5f shell has several states in r²SCAN, and a calculation can end in one that is up to 0.1 eV per atom above the lowest, with another gap and another ranking of the magnetic orders.", "The moments on neptunium are the spins alone, without the orbital moment, which opposes the spin and is usually as large or larger. The real moments on neptunium, and their order, may be quite different, or they may vanish.", "r²SCAN puts the filled 5f levels of neptunium too high and the empty ones too low, so the real gap may be much wider than r²SCAN's, as it was by 1.5 to 2 eV in our tests of three dioxides.", "With spin–orbit coupling a gap in r²SCAN+rVV10 is usually too narrow, so it needn't be nearer the real one than the gap without."], "caution": "Some of these results are doubtful; see the notes after them.", "structure": {"cell": {"a": 6.294, "b": 6.475, "c": 8.534, "alpha": 90.37, "beta": 91.52, "gamma": 93.42}, "sites": [["K", "1a", 0, 0, 0], ["Li", "1b", 0, 0, 0.5], ["Np", "2i", 0.5012, 0.4985, 0.2594], ["Cl", "2i", 0.2356, 0.1602, 0.2919], ["Cl", "2i", 0.2469, 0.1507, 0.7208], ["Cl", "2i", 0.2616, 0.657, 0.4956], ["Cl", "2i", 0.2709, 0.629, 0.997]], "relaxed_in": "r²SCAN+rVV10", "starting_structure": "a calculated one from the Alexandria database"}, "values": {"magnetic_order": "ferromagnetic", "kind_of_order_is_decided_in_this_method": false, "net_moment_μB_per_formula_unit": 8.0, "magnetisation_T": 0.27, "site_moments_μB": {"Np": 3.66}, "with_spin_orbit": {"sizes_of_spin_moments_μB": {"Np": 3.53}, "net_spin_moment_μB_per_formula_unit": 7.76}, "without_it_on_the_same_k_points": {"sizes_of_spin_moments_μB": {"Np": 3.66}, "net_spin_moment_μB_per_formula_unit": 8.0}, "list_of_orders": [{"order": "parallel spins", "energy_meV_per_magnetic_atom": 0}, {"order": "spins opposed in none of the Np–Np pairs at 4.11 Å, none at 4.43 Å, none at 6.29 Å and all at 6.48 Å", "energy_meV_per_magnetic_atom": 0.1}, {"order": "spins opposed in none of the Np–Np pairs at 4.11 Å, none at 4.43 Å, all at 6.29 Å and none at 6.48 Å", "energy_meV_per_magnetic_atom": 0.1}, {"order": "spins opposed in none of the Np–Np pairs at 4.11 Å, none at 4.43 Å, all at 6.29 Å and all at 6.48 Å", "energy_meV_per_magnetic_atom": 0.1}, {"order": "spins opposed in all of the Np–Np pairs at 4.11 Å, none at 4.43 Å, none at 6.29 Å and none at 6.48 Å", "energy_meV_per_magnetic_atom": 0.5}]}, "ground_state": {"method": "r²SCAN+rVV10", "program": "dft", "energy_above_hull_meV_per_atom": 117}, "notes_on_the_results": {"notes": ["By their coarse meshes of k-points, the list's energies can be several meV off.", "The lowest orders that were compared lie within 1 meV per magnetic atom of each other, so in this method the crystal would order only below about 10 K, if at all, unless other pairs of spins couple more strongly.", "The magnetic order is undecided, since the lowest states are too close to rank with confidence. One of them has opposed spins and no net moment, and the values are for another.", "This is the lowest state found from 16 collinear starts. The list's distances and energies, per Np, are from rougher runs with fewer k-points, on the structure relaxed from parallel spins. With the full k-points, and relaxed only where that promised a gain, the best other state lies 0.1 meV per Np higher. In the rougher runs, an opposed order at +0.7 meV per Np has a gap in r²SCAN+rVV10 that is 0.16 eV wider than parallel spins'. The list leaves out further states, from +0.3 up."]}}